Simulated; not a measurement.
{"film": "Cu", "face": "Cu(111)", "precursor": "Cu(P(CH3)3)(acac)", "co_reactants": ["chd"], "abbreviations": {"Hacac": "acetylacetone (enol), C5H8O2", "acac": "acetylacetonate, C5H7O2", "chd": "1,3-cyclohexadiene, C6H8", "C6H6": "benzene, C6H6"}, "about": "A calculated cycle of thermal atomic layer deposition (ALD), in growth on one face of the film itself, so it says nothing of nucleation on another material. Its values are calculated, and use a measurement only where they say so. The precursor and the process may never have been tried, and volatility wasn't calculated. * marks an adsorbed species, (g) a gas and (s) a solid. Formulas show which atoms are joined, and no multiple bonds.", "caveat": "In rev-vdW-DF2's tests of this slab with Cl, CO and an adatom, a finer k-mesh than the energies' moved an energy of adsorption by up to 0.02 eV (1.4%), a wider cell (where the site was the same) by 0.03 eV (2.2%), and more held layers by 0.04 eV (3.0%), where the percentages are of those energies' mean size.", "series": ["Thermal ALD on Cu(111) with chd, in which the metal's precursor changes", "Thermal ALD on Cu(111) from Cu(P(CH3)3)(acac), in which the co-reactant changes", "Thermal ALD from Cu(P(CH3)3)(acac) and chd, in which the film or its face changes"], "conditions": "Cu(P(CH3)3)(acac) at 10 Pa for 2 s, then chd at 100 Pa for 10 s, each followed by 5 s in vacuum.", "method": {"slab": "The slab was cut from the crystal at rev-vdW-DF2's lattice (a = 3.608 Å), and is 6.2 Å thick, with its lowest 50% of atoms held.", "dft": "Plane-wave PAW DFT in our DFT code. Each adsorbed fragment and each step was calculated alone on a slab about 11 to 14 Å wide. Learned potentials proposed poses and paths, and rev-vdW-DF2 gave the structures and the adsorbates' harmonic vibrations. r²SCAN+rVV10, optB88-vdW and RPBE are single points on those. optB88-vdW is close kin to rev-vdW-DF2, so their agreement shows little. RPBE has no dispersion, and can leave a molecule unbound on those structures, which acts as a false barrier to its landing, so its kinetics means little for bulky precursors.", "network": "The steps were listed by rule: the loss of each ligand, the scissions of small fragments, chosen transfers of H and of ligands, and the ways to volatile products. A step outside that list may be faster. A metal complex or silane that any of our cycles doses is taken only in the pose in which it lands, even where a step makes it on the face. Some have a form that is lower by 0.2 to about 2 eV, so such a step can be far too slow. A larger ligand breaks down only by the one or two routes that a rough search with the learned potential PET-MAD found easiest, and takes H in one order. That choice matters: for one Ru precursor, adding other cycles' carbon fragments cut the growth 7 to 600 times, and the precursor's own deposition thousands of times.", "rates": "Harmonic transition-state theory, on the adsorbates' own modes less a saddle's lowest, with those under 50 cm⁻¹ raised to that, and ideal gases with their full entropy. There's no tunnelling, and equivalent paths count once. Diffusion and a molecule's landing in its adsorbed state are assumed to have no barrier. An atom joins or leaves a solid, with no barrier, as a bare adatom. On a flat face a lone one usually lies well above the solid, so the last ligand may leave more easily at a real step or island. A metal atom can also do so with one of the face's O, as at a kink, and in a further run with one halogen. Either can give etching, which may or may not be real. Where DFT's layers of a compound film's own elements, or of Al or Zn, gather into islands, atoms also pass straight between those and the solids, which can speed etching as well as growth, though a step's values are a lone adatom's. Other atoms first have to leave theirs.", "simulation": "Our own mean-field rate equations, with 15 sites a nm² and nothing fitted to measurements, ran from the clean face for up to 100 cycles. Residues can go on building up for thousands, so even a growth that isn't marked as still changing may later fall, or stop. By-products never return, one with a metal, Si or B but no C or H leaves no faster than its vapour pressure in that functional allows (where it isn't also a reactant, and the calculated solids and 100 Pa of O2 can make it up; RPBE's is often many powers of ten above the others', and can give false etching), and the face keeps its structure. In a cycle, residues stay on top and block the face, and a solid that their chemical potentials favour is only noted. The precursor was also run by itself, on the steps that all its cycles on this face share, and once more with its metal's carbides, nitrides, oxides and phosphides free to grow and one atomic layer of the film within reach. Any carbon of its own can also become graphite, with no barrier, in a third such run, and in no other. In those three its own O, and its N except on a nitride, are crowded as its other fragments are. No other solid has a surface of its own, so the model can miss the growth of an oxide that ends a real window. The cycles ended sooner only where they repeated exactly, or were very slow to integrate. Any others are marked as still changing if their deposit varied by over 5% plus 0.005 atoms a nm² in the last 30, unless they swing. A swing's mean can depend on the time steps. Bare foreign adatoms that are under 1e-20 a site name no solid, unless the face also holds islands of them, or bare carbon chains.", "crowding": "A fragment's binding weakens as in DFT's layers of it, or of one with the same two or more atoms other than H, and steeply beyond the densest, which a small cell can make too sharp for a large ligand. Any other, and NH3, is raised by the layer's spreading pressure times its van der Waals footprint, and if it's volatile by at most its binding. Any attraction in DFT's layers is left out, unless single atoms gather into islands. A gas with a calculated vapour pressure counts as volatile above 1e-4 Pa, a sharp switch that can itself start or stop the growth. Only this cycle's own layers lend their curves, so another cycle on this face may crowd the same fragment differently. A molecule that may lie on top of the layer takes almost no room, so one that evaporates slowly can pile up past a layer. A metal complex's saddle is raised as its reactants are, and any other by the mean of its two sides. There are no hydrogen bonds between unlike species, so NH3 and H2O are hindered too much. In 5678 of our rev-vdW-DF2 calculations of a fragment or a saddle in a layer of another, made after this rule was chosen, the mean rise was 0.52 eV, and 0.80 eV by this rule, whose mean error was 0.50 eV (77% of the rises' mean size). 40% of those layers were of O, CO, Cl or F, and 75% on pure metals. A full layer can jam, since a step's products need their whole size in it, which can give a false lack of growth. Growth can be very sensitive to those sizes: making one residue 7% smaller cut one cycle's a hundredfold, and giving fragments that differ only in H their own sizes, in place of one, moved some onsets by over 200 K, in several functionals alike. The model also assumes that H crowds only H, that bare metal atoms crowd only each other, that a co-reactant's own O, N, halogen, Si, B, Al or Zn species crowd only each other (but for O beside a halide or oxide precursor), and that all the rest crowd each other. In DFT's layers those groups do crowd each other. The assumption stands in for a real layer's defects and for reactions on top of it, so the groups' amounts can add up to more than a real face holds. One further run has a single group. Where a layer was calculated in two cells, and its lone fragment binds more strongly in the wider one than in the narrower, that gain is left out, as is any smaller repulsion."}, "checks_against_measurements": ["This model missed our pass mark against published processes (70% of each outcome right, and temperatures within 50 K, better than guessing their median and 75% in order). So did an earlier version, whose cases guided its changes. It ran at its own doses, on flat faces, and is fitted to no case, but wasn't built blind to any. Growth counted, self-limited or not, at any temperature that the paper tried, unless one foreign solid stayed favoured. The figures are rev-vdW-DF2's. Its new cases are too few for a pass. Of 6 processes that grew the metal, it grew it in 3, but all of those are just old cases with one more dose. In 6 that grew an oxide or a nitride, it grew no metal, but nothing else either. For 7 precursors, its temperatures of decomposition were a mean 219 K from the published ones (42% of the absolute temperature; +162 K with its sign), or 120 K (23%; +40 K) if their carbon can become graphite, against 85 K for guessing their median. Many of the published ones are only upper bounds, and one is disputed. On the old cases, which are no test of the changes, it grew the metal in 19 of the 24 that did (RPBE in 4, and rev-vdW-DF2 in 2 if every adsorbate crowds every other), and wrongly in 3 of the 11 that didn't. It was off by 78 K (16%; +58 K) in 18 lowest reported temperatures of growth, against 47 K for guessing, and by 267 K (50%; +255 K) in 8 of decomposition, or 126 K (24%; +37 K) with graphite, against 86 K. Temperatures outside 50 to 650 °C count as those ends, and without graphite 9 of the 15 precursors didn't decompose below 650 °C. Most of the processes that grew the metal burn the ligands of Ru, Rh or Ir, and none confirms the model's growth from a chloride, or of a silicide or an aluminide.", "The model also missed our pass mark on published processes for Co, Cu, Ni, Pt, W and four nitrides, with no silicide or aluminide among them. They were listed beforehand, but the model was then changed after runs on closely related cycles, and a few weren't calculated. In rev-vdW-DF2 it grew the metal in 13 of 15 that did (7 if every adsorbate crowds every other, and 4 in RPBE), though two of those were only a Cu precursor's own decomposition. The count stayed at 13 until more of nitrogen's steps were added, which made it 14, but that came after these results had been seen, so the gain is no test. It grew the metal in just 2 of 12 more that had been set aside as poorer tests. It grew a conducting nitride in 2 of 10 that did, and only from 450 °C. Of 28 that gave an oxide, another nitride or nothing, it wrongly grew the conductor in 11 (4 with that crowding), and nothing in 14. With O₂ or O₃ as the only co-reactant, all 12 processes of Co, Cu, Ni and W really gave oxides, but it gave the metal in 7. It was off by a mean 122 K (23% of the absolute temperature; +89 K with its sign) in 11 lowest reported temperatures of growth, most of all on the nitrides, against 79 K for guessing their median. In 11 temperatures of decomposition, many only bounds and none on Cu or Ni, it was off by 264 K (51%; +264 K), or 135 K (26%; +84 K) with graphite, against 66 K. Those figures count as 650 °C the 2 that didn't grow below that, and the 7 that didn't decompose (1 with graphite).", "Against the tabulated enthalpies of 26 whole reactions of 12 precursors (halides, carbonyls and RuO₄), for each molecule of precursor, the mean absolute error was 1.57 eV (47% of the mean size) in rev-vdW-DF2, 1.59 (47%) in r²SCAN+rVV10, 1.94 (57%) in optB88-vdW and 1.76 (52%) in RPBE. Every one was too far uphill in every method, so the methods' spread doesn't show this error. VASP repeated three of them in all but RPBE, and was a further 0.05 to 0.36 eV uphill (2% to 13% of the error). In rev-vdW-DF2, 93 differences between them of over 0.3 eV (5.1 on average) were 15% off, and 95% had the right sign. So rev-vdW-DF2 missed our pass mark (0.5 eV and 15%). For 3 that burn two precursors' ligands, the mean absolute error was 5.53 eV (8.9% of the mean size) in rev-vdW-DF2, 4.46 (7.1%) in r²SCAN+rVV10, 5.67 (9.1%) in optB88-vdW and 4.88 (7.8%) in RPBE. So rev-vdW-DF2 missed our pass mark (the same).", "Against 15 barriers of small molecules on Ru, Rh, Ir and NiAl, derived from measurements (three are those of functionals that match molecular beams, one of them RPBE), the mean absolute error was 0.41 eV (46% of the mean size) in rev-vdW-DF2, 0.50 (55%) in r²SCAN+rVV10, 0.35 (39%) in optB88-vdW and 0.16 (18%) in RPBE. On average rev-vdW-DF2 put the 7 from the gas 0.56 eV (77%) too low, the 5 splittings on the surface 0.29 eV (31%) too low and the 3 recombinations 0.28 eV (22%) too high. In rev-vdW-DF2, 29 differences between them of over 0.2 eV (0.87 on average) were 58% off, and 86% had the right sign. So rev-vdW-DF2 missed our pass mark (0.2 eV and 25%, with differences under 50% off and 85% right in sign). RPBE met it. Trends between faces are barely tested. No measured case had a halogen, a precursor or a large ligand, or was on Mo or a silicide.", "Against 9 binding energies of H, O and small molecules on Ru, Rh and Ir, derived from measurements, the mean absolute error was 0.33 eV (29% of the mean size) in rev-vdW-DF2, 0.49 (43%) in r²SCAN+rVV10, 0.33 (29%) in optB88-vdW and 0.29 (25%) in RPBE. In rev-vdW-DF2, all of them were too strong. RPBE's error is mostly that of NH₃ and two alkanes, which it binds too weakly or not at all. In rev-vdW-DF2, 7 differences between them of over 0.2 eV (0.61 on average) were 25% off, and 100% had the right sign. So rev-vdW-DF2 missed our pass mark (0.2 eV and 25%, with differences under 50% off and 85% right in sign). Trends between faces are barely tested. No measured case had a halogen, a precursor or a large ligand, or was on Mo or a compound."], "this_network": {"fragments": 85, "steps": {"with a saddle": 113, "with an estimated top": 2}, "layers": 13}, "how_steps_are_given": "Each functional's list is the reaction energy and the barrier (electronic, in eV), and log10 of the rate constant per second at 200, 300 and 400 °C. All are for the bare face, and count from reactants that lie apart, so crowding changes them. A rate is the constant times each reactant's coverage, and a landing's is for one site at its dose's pressure. The bonds and the prefactor are rev-vdW-DF2's, and the prefactor goes with the electronic barrier at 300 °C. The lists of fastest steps rank only scissions, chosen transfers and desorption, and not additions or most other reverse steps, which may be faster.", "cycle": {"simulation": "rev-vdW-DF2's at 50 °C", "outcome": "unlimited growth", "its last cycle's balance for each Cu atom, to two figures, without traces but with side reactions, which an endless supply of gas can make huge": "2 Cu(P(CH3)3)(acac)(g) + 19 chd(g) → Cu(s) + Cu(acac)2(g) + 9.6 cyclo[CH2CH2CH2CH2CHCH](g) + 9.6 C6H6(g) + 2 P(CH3)3(g)", "route": "One closed route along that cycle's net flows, for one unit of Cu. Others run beside it, so its net reaction needn't be the balance. On balance this route takes up no chd.", "net": {"reaction": "2 Cu(P(CH3)3)(acac)(g) → Cu(s) + Cu(acac)2(g) + 2 P(CH3)3(g)", "electronic energy, and free energy at 200, 300 and 400 °C with each gas at 1 bar, in eV": {"rev-vdW-DF2": [0.54, -0.07, -0.18, -0.28], "r²SCAN+rVV10": [0.28, -0.33, -0.44, -0.55], "optB88-vdW": [0.55, -0.06, -0.17, -0.28], "RPBE": [0.63, 0.02, -0.09, -0.19]}, "agreement": "The functionals agree on the sign at 300 °C, where they differ by up to 0.35 eV, or 159% of its mean size.", "by_other_methods": {"about": "Enthalpy at 298 K, partly from measurement. The gases and the solid's free atoms are in each method, in Gaussians, with rev-vdW-DF2's vibrations. The atoms condense by their elements' measured enthalpies of sublimation (CRC Handbook, 2000), and a compound forms from its elements in rev-vdW-DF2. It has no spin–orbit coupling, whose lowering of a heavy atom would put deposition further downhill. No rate or simulation uses it. Against the tabulated enthalpies of 12 reductions of gaseous halides and oxides by H₂, the mean absolute error was 0.46 eV (20% of the mean size) in ωB97M-V, 0.55 (23%) in ωB97M(2) and 0.35 (15%) in CCSD(T). So ωB97M-V missed our pass mark (0.5 eV and 15%). On the 26 reactions by which the slabs' methods were checked, the mean absolute error was 0.72 eV (21% of the mean size) in ωB97M-V, 0.85 (25%) in ωB97M(2) and 0.32 (9.4%) in CCSD(T). On the 3 that burn ligands, the mean absolute error was 1.68 eV (2.7% of the mean size) in ωB97M-V, 1.68 (2.7%) in ωB97M(2) and 0.32 (2.1%) in CCSD(T) (on the 1 that gave a value). No scored case had Rh or Ir.", "enthalpy_at_25_°C_eV": {"ωB97M-V": 0.35, "ωB97M(2)": 1.18}}}, "doses": [{"dose": "Cu(P(CH3)3)(acac)", "sum": "2 Cu(P(CH3)3)(acac)(g) → Cu(s) + Cu(acac)2(g) + 2 P(CH3)3(g)", "steps": [{"step": "Cu(P(CH3)3)(acac)(g) → Cu(P(CH3)3)(acac)*", "times": "2", "rev-vdW-DF2": [-1.8, 0.0, 3.7, 3.7, 3.6], "r²SCAN+rVV10": [-2.34, 0.0, 3.7, 3.7, 3.6], "optB88-vdW": [-2.01, 0.0, 3.7, 3.7, 3.6], "RPBE": [0.26, 0.26, -4.7, -4.1, -3.6]}, {"step": "Cu(P(CH3)3)(acac)* → Cu(acac)* + P(CH3)3*", "times": "2", "rev-vdW-DF2": [-0.07, 0.37, 8.0, 8.7, 9.2], "r²SCAN+rVV10": [-0.1, 0.32, 8.6, 9.2, 9.6], "optB88-vdW": [0.0, 0.39, 7.8, 8.6, 9.1], "RPBE": [-0.36, 0.61, 5.4, 6.6, 7.4], "bonds_at_the_saddle": "Cu–P 2.53 Å", "log10_prefactor": 12.0}, {"step": "Cu(acac)* → Cu* + acac*", "rev-vdW-DF2": [0.57, 0.67, 5.7, 7.0, 7.8], "r²SCAN+rVV10": [0.52, 0.65, 5.9, 7.1, 7.9], "optB88-vdW": [0.53, 0.62, 6.3, 7.4, 8.2], "RPBE": [0.96, 1.08, 1.3, 3.3, 4.7], "bonds_at_the_saddle": "Cu–O 2.54 Å", "log10_prefactor": 12.8}, {"step": "Cu(acac)* + acac* → Cu(acac)2*", "rev-vdW-DF2": [0.04, 0.14, 10.9, 11.1, 11.3], "r²SCAN+rVV10": [0.05, 0.14, 10.8, 11.1, 11.3], "optB88-vdW": [-0.02, 0.09, 11.4, 11.6, 11.7], "RPBE": [0.54, 0.54, 7.2, 8.2, 9.0], "bonds_at_the_saddle": "Cu–O 2.41 Å", "log10_prefactor": 12.4}, {"step": "Cu(acac)2* → Cu(acac)2(g)", "rev-vdW-DF2": [1.55, 1.55, 1.6, 4.4, 6.4], "r²SCAN+rVV10": [2.0, 2.0, -3.2, 0.4, 2.9], "optB88-vdW": [1.8, 1.8, -1.0, 2.2, 4.5], "RPBE": [-0.94, 0.0, 13.0, 13.1, 13.1], "log10_prefactor": 18.0}, {"step": "P(CH3)3* → P(CH3)3(g)", "times": "2", "rev-vdW-DF2": [1.46, 1.46, 1.7, 4.2, 6.0], "r²SCAN+rVV10": [1.77, 1.77, -1.5, 1.5, 3.7], "optB88-vdW": [1.51, 1.51, 1.2, 3.8, 5.6], "RPBE": [0.48, 0.48, 12.2, 12.8, 13.1], "log10_prefactor": 17.1}, {"step": "Cu* → Cu(s)", "reaction_energy_eV": {"rev-vdW-DF2": -0.81, "r²SCAN+rVV10": -0.97, "optB88-vdW": -0.76, "RPBE": -0.7}}]}]}, "competing_reactions": {"fastest_steps_of_each_reactant_and_ligand": {"Cu(P(CH3)3)(acac)*": [{"step": "Cu(P(CH3)3)(acac)* → Cu(P(CH3)3)* + acac*", "rev-vdW-DF2": [0.33, 0.37, 9.1, 9.7, 10.2], "r²SCAN+rVV10": [0.28, 0.33, 9.5, 10.1, 10.5], "optB88-vdW": [0.36, 0.37, 9.0, 9.7, 10.2], "RPBE": [0.06, 0.37, 9.0, 9.7, 10.2], "bonds_at_the_saddle": "Cu–O 2.34 Å", "log10_prefactor": 13.0}, {"step": "Cu(P(CH3)3)(acac)* → Cu(acac)* + P(CH3)3*", "values": "as above"}, {"step": "Cu(P(CH3)3)(acac)* + H* → Cu(P(CH3)3)* + Hacac*", "note": "Its top isn't a converged saddle, but is held where a learned potential's was.", "rev-vdW-DF2": [0.24, 0.9, 4.6, 6.2, 7.4], "r²SCAN+rVV10": [0.56, 1.08, 2.7, 4.6, 6.0], "optB88-vdW": [0.27, 0.95, 4.1, 5.8, 7.0], "RPBE": [-0.36, 0.87, 4.9, 6.5, 7.6], "log10_prefactor": 14.2}, {"step": "Cu(P(CH3)3)(acac)* → Cu(P(CH3)3)(acac)(g)", "rev-vdW-DF2": [1.8, 1.8, -0.5, 2.7, 4.9], "r²SCAN+rVV10": [2.34, 2.34, -6.2, -2.0, 1.0], "optB88-vdW": [2.01, 2.01, -2.7, 0.9, 3.4], "RPBE": [-0.26, 0.0, 13.0, 13.1, 13.1], "log10_prefactor": 18.6}], "chd*": [{"step": "chd* → chd(g)", "rev-vdW-DF2": [0.69, 0.69, 9.4, 10.6, 11.4], "r²SCAN+rVV10": [1.0, 1.0, 6.2, 7.9, 9.1], "optB88-vdW": [0.75, 0.75, 8.8, 10.1, 10.9], "RPBE": [-0.54, 0.0, 13.0, 13.1, 13.1], "log10_prefactor": 16.7}, {"step": "chd* → cyclo[CH2CHCHCHCHCH]* + H*", "rev-vdW-DF2": [0.03, 0.7, 6.5, 7.5, 8.3], "r²SCAN+rVV10": [-0.22, 0.54, 8.2, 8.9, 9.4], "optB88-vdW": [0.16, 0.84, 4.9, 6.2, 7.2], "RPBE": [0.4, 1.06, 2.6, 4.3, 5.5], "bonds_at_the_saddle": "C–H 1.58 Å", "log10_prefactor": 13.7}], "acac*": [{"step": "acac* → CH3C(O)CHC(CH2)O* + H*", "rev-vdW-DF2": [0.44, 1.16, 1.4, 3.2, 4.5], "r²SCAN+rVV10": [0.18, 1.05, 2.5, 4.1, 5.3], "optB88-vdW": [0.57, 1.29, -0.1, 2.0, 3.5], "RPBE": [0.95, 1.57, -3.0, -0.4, 1.4], "bonds_at_the_saddle": "C–H 1.68 Å", "log10_prefactor": 13.4}, {"step": "acac* → CH3C(CH)O* + CH3CO*", "rev-vdW-DF2": [1.1, 1.28, -0.8, 1.4, 3.1], "r²SCAN+rVV10": [1.03, 1.26, -0.6, 1.6, 3.2], "optB88-vdW": [1.2, 1.38, -1.9, 0.6, 2.3], "RPBE": [1.09, 1.5, -3.2, -0.5, 1.4], "bonds_at_the_saddle": "C–C 2.19 Å", "log10_prefactor": 12.7}], "P(CH3)3*": [{"step": "P(CH3)3* → P(CH3)3(g)", "values": "as above"}, {"step": "P(CH3)3* → P(CH3)2* + CH3*", "rev-vdW-DF2": [0.85, 1.66, -4.4, -1.4, 0.7], "r²SCAN+rVV10": [0.63, 1.66, -4.4, -1.4, 0.8], "optB88-vdW": [0.95, 1.71, -4.9, -1.8, 0.4], "RPBE": [1.01, 1.84, -6.2, -2.9, -0.5], "bonds_at_the_saddle": "C–P 2.58 Å", "log10_prefactor": 13.3}]}, "the_precursor_alone": {"about": "One dose and purge of the precursor on the clean face at 400 °C, in rev-vdW-DF2's simulation.", "gases_given_off_less_taken_up_per_nm2": {"Cu(P(CH3)3)(acac)(g)": -88, "P(CH3)3(g)": 88, "Cu(acac)2(g)": 38, "CH2CO(g)": 6.7, "Hacac(g)": 5.1, "H2O(g)": 2.6, "CH3CCH(g)": 2.4}, "left_on_each_nm2": {"CH3C(C)O*": 2.9, "CH2CC*": 1.2, "O*": 1.1, "CH3CC*": 0.084, "CH3C(CH)O*": 0.054}, "one_of_its_routes": "Cu(P(CH3)3)(acac)(g) → 1/2 Cu(s) + 1/2 Cu(acac)2(g) + P(CH3)3(g)", "steps": [{"step": "Cu(P(CH3)3)(acac)(g) → Cu(P(CH3)3)(acac)*", "values": "as above"}, {"step": "Cu(P(CH3)3)(acac)* → Cu(acac)* + P(CH3)3*", "values": "as above"}, {"step": "Cu(acac)* → Cu* + acac*", "times": "1/2", "values": "as above"}, {"step": "Cu(acac)* + acac* → Cu(acac)2*", "times": "1/2", "values": "as above"}, {"step": "Cu(acac)2* → Cu(acac)2(g)", "times": "1/2", "values": "as above"}, {"step": "P(CH3)3* → P(CH3)3(g)", "values": "as above"}, {"step": "Cu* → Cu(s)", "times": "1/2", "values": "as above"}]}, "by_thermodynamics": {"about": "Each reactant's most favourable overall reaction by itself or with the film, whatever its rate, among the calculated solids and this network's gases, by rev-vdW-DF2's free energy at 300 °C.", "Cu(P(CH3)3)(acac)": {"reaction": "2 Cu(s) + Cu(P(CH3)3)(acac)(g) → Cu3P(s) + 3 C(s) + CO2(g) + 4 CH4(g)", "electronic energy, and free energy at 200, 300 and 400 °C with each gas at 1 bar, in eV": {"rev-vdW-DF2": [-2.34, -4.97, -5.47, -5.94], "r²SCAN+rVV10": [-2.42, -5.05, -5.55, -6.03], "optB88-vdW": [-2.23, -4.86, -5.36, -5.83], "RPBE": [-2.19, -4.82, -5.31, -5.79]}, "agreement": "The functionals agree on the sign at 300 °C, where they differ by up to 0.24 eV, or 4% of its mean size."}, "chd": {"reaction": "chd(g) → 4 C(s) + 2 CH4(g)", "electronic energy, and free energy at 200, 300 and 400 °C with each gas at 1 bar, in eV": {"rev-vdW-DF2": [-2.61, -3.19, -3.29, -3.38], "r²SCAN+rVV10": [-2.76, -3.33, -3.44, -3.53], "optB88-vdW": [-2.65, -3.22, -3.32, -3.42], "RPBE": [-2.14, -2.71, -2.81, -2.91]}, "agreement": "The functionals agree on the sign at 300 °C, where they differ by up to 0.63 eV, or 20% of its mean size."}}, "decomposition_in_the_gas": {"method": "Single points in Gaussian bases in our DFT code, on PBE0-D3(BJ) structures, for the single steps that a search with the learned potential OrbMol-v2 found likeliest. Saddles have transition-state theory's rates, and bonds that break without one a ceiling, from rejoining at every collision. The rates are for 10 Pa of the vapour in 100 Pa of N2, and are forward ones alone, so less is lost where the products rejoin. Surfaces, chains and routes of several steps aren't counted, and can be far faster. Against 5 measured rates of silanes' and aluminium alkyls' eliminations at high pressure, the rates were off by a mean factor of 18.1 in ωB97M-V, 19.8 in PBE0-D3(BJ) and 86.0 in r²SCAN-D4. As free-energy barriers, in ωB97M-V, 8 differences between them of over 0.2 eV (0.68 on average) were 29% off, and 100% had the right sign. So ωB97M-V missed our pass mark (tenfold, with differences under 50% off and 85% right in sign). No transition metal's rate was checked, nor the slowing at low pressure. These rates aren't in the simulation.", "Cu(P(CH3)3)(acac)": {"fastest_at_400_°C": "Cu(P(CH3)3)(acac) → Cu(acac) + P(CH3)3", "log10 of a ceiling on the calculated channels' forward rate per second at 200, 300 and 400 °C": {"ωB97M-V": [-0.7, 2.6, 4.8], "PBE0-D3(BJ)": [-2.0, 1.4, 3.9], "r²SCAN-D4": [-4.5, -0.6, 2.1], "ωB97M(2)": [-3.0, 0.6, 3.1], "CCSD(T)": [-1.6, 1.8, 4.1]}}, "chd": {"fastest_at_400_°C": "chd → cyclo[CH2CHCHCHCHCH] + H", "doubts": ["A molecule with a ring or a multiple bond often falls apart fastest by a shift of hydrogen, a retro-ene step or its ring's opening, which the total lacks."], "log10 of a ceiling on the calculated channels' forward rate per second at 200, 300 and 400 °C": {"ωB97M-V": [-17.9, -11.9, -7.6], "PBE0-D3(BJ)": [-15.8, -10.2, -6.2], "r²SCAN-D4": [-14.8, -9.3, -5.4], "ωB97M(2)": [-18.4, -12.3, -7.9], "CCSD(T)": [-18.5, -12.3, -8.0]}}}}, "simulated_growth": {"about": "Simulated every 25 °C. Growth is the metal's atoms a nm² in the last cycle, and counts from 0.15. It's unlimited, as in chemical vapour deposition, if it's over 30 or if a dose of the precursor by itself still deposits over a quarter as much after 200 to 1,900 s of it, on the shared steps, which lack any traps or routes that this cycle's add. That deposit may then still be changing, by tenfold or more. What one reactant deposits otherwise is named at about that share, and etching is a net loss of the metal. Such rates assume an endless supply of gas. Self-limited growth needn't be saturated, since the cycle may clear the residues that stop a reactant by itself. A window is where growth is self-limited, the metal's share of the deposit is within 9 at.% of the film's, the precursor doesn't go on depositing with its residues, and no foreign solid is named. One is named only if it's favoured at the end of every dose (in unlimited growth, of the precursor's), among the elements and the incomplete set of compounds, nearly all binary, that were calculated. The face also has to hold over one atom a nm² of each of its foreign elements, even if only in whole ligands, so a solid may be favoured within a window too. Of several, the one that gains most for each of its atoms is named, though another may be more stable. Where the cycles swing, and no solid passes that test in all of them, one that passes it in over half of them is named. All four functionals put every checked deposition from a halide, a carbonyl or RuO4 too far uphill, by about half of its enthalpy's mean size, so a lack of growth, or etching, may be false even where they agree.", "doubt": "The precursor's carbon has no sink in the model's main runs, so any that stays shuts the face, and limits the growth by assumption. A lack of deposition by the precursor alone, or a window's upper end, is therefore no sign that it's stable. In the other limit, if its carbon can also become graphite with no barrier, which may be too easy, the precursor alone first goes on depositing at 50 °C in rev-vdW-DF2. Only bare C atoms and chains become graphite, so any other fragments can jam the face, and delay that by over 100 K. Growth counts as self-limited at 425 to 625 °C in rev-vdW-DF2; 450 to 650 °C in r²SCAN+rVV10; 500 to 625 °C in optB88-vdW, though it's unlimited at a lower temperature. Only thresholds tell the two apart, so it may still rise in step with the dose. At 325 °C in r²SCAN+rVV10 the cycles don't settle, but swing, and their mean is given. Such swings need the model's uniform layer, and may not be real.", "rev-vdW-DF2": {"°C": [100, 150, 200, 250, 300, 350, 400], "Cu in a cycle": [30000, 77000, 65000, 0, 1100, 180, 41], "Cu from the precursor alone, with no sink for its carbon": [19000, 2100, 0.0054, 0, 0.014, 0.017, 0], "Cu from the precursor alone, if its residues can form solids, and its carbon graphite, with no barrier": [19000, 2100, 0.0055, 0, 0.014, 0.017, 0], "where_the_layer_swings_from_cycle_to_cycle_so_that_the_last_ones'_mean_is_given": "450 and 625 to 650 °C", "C left in broken ligands by its first dose": [0.78, 3.4, 10, 17, 17, 14, 13]}, "r²SCAN+rVV10": {"°C": [100, 150, 200, 250, 300, 350, 400], "Cu in a cycle": [29000, 71000, 58000, 73000, 0, 580, 70], "Cu from the precursor alone, with no sink for its carbon": [2600, 13000, 0, 0, 0, 0.0063, 0.011], "Cu from the precursor alone, if its residues can form solids, and its carbon graphite, with no barrier": [2600, 13000, 0, 0, 0, 0.01, 0.021], "where_the_layer_swings_from_cycle_to_cycle_so_that_the_last_ones'_mean_is_given": "325 and 650 °C", "C left in broken ligands by its first dose": [4.6, 7.6, 13, 12, 17, 17, 16]}, "optB88-vdW": {"°C": [100, 150, 200, 250, 300, 350, 400], "Cu in a cycle": [58000, 80000, 20000, 0.025, 420, 740, 130], "Cu from the precursor alone, with no sink for its carbon": [56000, 74000, 0.02, 0.01, 0.029, 0.029, 0], "the same if its residues can form solids": [56000, 74000, 0.025, 0.017, 0.029, 0.062, 0.11], "Cu from the precursor alone, if its residues can form solids, and its carbon graphite, with no barrier": [56000, 74000, 0.025, 0.017, 0.029, 0.062, 0.12], "still_changing_in_the_last_cycle": "175 and 650 °C", "C left in broken ligands by its first dose": [0.081, 0.45, 4.9, 16, 17, 15, 12]}, "RPBE": {"°C": [100, 150, 200, 250, 300, 350, 400], "Cu in a cycle": [0, 0, 0, 0, 0, 0, 0], "Cu from the precursor alone, with no sink for its carbon": [0, 0, 0, 0, 0, 0, 0], "Cu from the precursor alone, if its residues can form solids, and its carbon graphite, with no barrier": [0, 0, 0, 0, 0, 0, 0], "C left in broken ligands by its first dose": [0, 0, 0, 0, 0, 0, 0], "at_400_°C_where_the_cycles_give_no_growth": {"left_on_each_nm2": {}, "most_limiting_step": "Cu(P(CH3)3)(acac)* → Cu(P(CH3)3)* + acac*, in the dose and purge of Cu(P(CH3)3)(acac). Its barrier on the bare face is 0.37 eV. Made ten times faster both ways, it raises the growth a few cycles later from 5.8e-06 to 4.7e-05, the most of 23 tried that pile up no residue. Over the last 20 of 200 more cycles the mean growth is 4.7e-05 with that haste, and 5.8e-06 without."}}, "rev-vdW-DF2, if every adsorbate crowds every other": {"50 to 150 °C": "unlimited growth", "175 °C": "unlimited growth, with solid C favoured", "200 to 225 °C": "unlimited growth", "250 to 275 °C": "no growth of Cu", "300 to 375 °C": "unlimited growth", "400 to 425 °C": "unlimited growth, with solid C favoured", "450 to 650 °C": "self-limited growth"}}, "one_simulated_cycle": {"about": "Cycle 4 of rev-vdW-DF2's simulation at 50 °C, on each nm². Only the largest amounts are given.", "doses": [{"dose": "Cu(P(CH3)3)(acac)", "gases_given_off_less_taken_up": {"Cu(P(CH3)3)(acac)(g)": -3600, "P(CH3)3(g)": 3600, "Cu(acac)2(g)": 1800, "Hacac(g)": 0.21, "H2(g)": 0.17}, "left_after_its_purge": {"acac*": 2.2, "H*": 0.23, "P(CH3)3*": 0.2}}, {"dose": "chd", "gases_given_off_less_taken_up": {"chd(g)": -34000, "C6H6(g)": 17000, "cyclo[CH2CH2CH2CH2CHCH](g)": 17000, "H2(g)": 58, "Hacac(g)": 2.2}, "left_after_its_purge": {"H*": 0.79, "P(CH3)3*": 0.2, "acac*": 0.06}}]}, "simulated_window_up_to_400_°C": {"rev-vdW-DF2": "none", "r²SCAN+rVV10": "none", "optB88-vdW": "none", "RPBE": "none", "agreement": "No functional has one.", "rev-vdW-DF2, if every adsorbate crowds every other": "none"}}